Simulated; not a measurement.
{"formula": "CoNi5Zn6", "space_group": "Cmmm", "property": "electric field gradients and quadrupole couplings", "method": {"name": "r²SCAN", "program": "our DFT code", "known_error": "In our tests on 74 crystals, none a known magnet or with a U, 83 quadrupole couplings lay typically 10% from the measured ones, but small ones can be far off, and in four salts with nearly degenerate d orbitals Fe's Mössbauer splittings were mostly 1.6 to 3 times too large."}, "notes": ["The gradients are for atoms at rest. Vzz is the tensor's principal value of largest size. A coupling is the size of eQVzz/h, for the isotope's tabulated quadrupole moment Q (Stone, IAEA, INDC(NDS)-0833, 2021). A site's number counts its element's sites in the structure's order.", "The gradients are those of the magnetic state, whose order, uneven filling of the orbitals or slight distortion can give a site a gradient or an asymmetry that the structure's symmetry forbids. Where it makes a site's atoms differ, the largest is given. An NQR line leaves out the hyperfine field of that order, which would split it.", "The remaining notes are on the crystal's structure and ground state.", "r²SCAN puts the magnetic metals Cr, Fe and Co too low in energy beside many of their compounds, so one that has been made can seem unstable, most of all where that element is among its competing phases.", "r²SCAN can give a metal moments that are too large, or that the real one lacks, and can choose the wrong order."], "caution": "Some of these results are doubtful; see the notes after them.", "structure": {"cell": {"a": 3.894, "b": 11.691, "c": 6.121}, "sites": [["Co", "2a", 0, 0, 0], ["Ni", "2d", 0, 0, 0.5], ["Ni", "4i", 0, 0.3326, 0], ["Ni", "4j", 0, 0.3332, 0.5], ["Zn", "4l", 0, 0.5, 0.2501], ["Zn", "8n", 0, 0.1669, 0.2502]], "relaxed_in": "r²SCAN", "starting_structure": "a calculated one from the Alexandria database"}, "values": {"sites": {"Co": {"Vzz_1e21_V_per_m2": 2.82, "asymmetry": 0.1, "Vzz_axis": "along c", "isotope": "59Co", "quadrupole_coupling_size_MHz": 28.7, "highest_NQR_line_MHz": 6.14}, "Ni1": {"Vzz_1e21_V_per_m2": 1.63, "asymmetry": 0.02, "isotope": "61Ni", "quadrupole_coupling_size_MHz": 6.4, "highest_NQR_line_MHz": 3.2}, "Ni2": {"Vzz_1e21_V_per_m2": 0.72, "asymmetry": 0.17, "isotope": "61Ni", "quadrupole_coupling_size_MHz": 2.82, "highest_NQR_line_MHz": 1.42}, "Ni3": {"Vzz_1e21_V_per_m2": 0.51, "asymmetry": 0.08, "isotope": "61Ni", "quadrupole_coupling_size_MHz": 2.01, "highest_NQR_line_MHz": 1.01}, "Zn1": {"Vzz_1e21_V_per_m2": -0.76, "asymmetry": 0.6, "isotope": "67Zn", "quadrupole_coupling_size_MHz": 2.24, "highest_NQR_line_MHz": 0.632}, "Zn2": {"Vzz_1e21_V_per_m2": -0.74, "asymmetry": 0.39, "isotope": "67Zn", "quadrupole_coupling_size_MHz": 2.17, "highest_NQR_line_MHz": 0.634}}}, "ground_state": {"method": "r²SCAN", "program": "our DFT code", "energy_above_hull_meV_per_atom": 26, "magnetic_order": "antiferromagnetic"}, "notes_on_the_results": {"notes": ["By Löwdin's projections, Co's d orbitals hold 8.07 electrons, and dxy + dx²−y² − (dxz + dyz)/2 − dz² is +0.04, with z along the axis of Vzz. These counts move charge from anions to cations, so they compare only between sites with like neighbours, and to about 0.03 electron. A positive imbalance makes Vzz more positive, but uneven p orbitals, which aren't counted, often outweigh it.", "The gradient at Ni1, Ni2 and Ni3 is less sure than the known error says. In our repeats of gradients over 0.3 × 10²¹ V/m² that passed our other checks, our DFT code's and VASP's sizes differed by over a quarter at 17 of 48 sites of Ni and 12 of 44 of Ir, against 4% of all others.", "At Ni1, Ni2, Ni3, Zn1 and Zn2, a coarser mesh of k-points may change the gradient by up to a quarter, or by 0.04 × 10²¹ V/m² where it is small."]}, "run_times": {"this_property": ["Our DFT code, r²SCAN single point with electric field gradients, 2 runs (24 atoms, spin-polarised): 69 s (324 k-points) and 2.0 min (672 k-points) on 16 vCPUs (AMD EPYC).", "Our DFT code, r²SCAN single point (24 atoms, 324 k-points, spin-polarised): 93 s on 16 vCPUs (AMD EPYC).", "Together these used 75 vCPU-minutes."]}}